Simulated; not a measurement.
{"formula": "Sr2MgAg2Zn", "space_group": "Ibam", "property": "plasma frequency and Fermi velocity", "method": {"name": "r²SCAN", "program": "The DFT code and BoltzTraP2 26.3.1", "known_error": "In our tests on 28 metals, its plasma frequencies missed the measured ones by 13% in the median and were mostly too high, most of all in the magnets Fe and FeSn, at 1.7 and 2.6 times the measured."}, "notes": ["BoltzTraP2 interpolated the bands from 5836 irreducible k-points. The sums over the Fermi surface are at 300 K, without spin–orbit coupling. The plasma frequency is Drude's, unscreened. All electrons are taken to have one mean free path λ, which isn't calculated. Correlations that make electrons heavier are left out."], "values": {"plasma_frequency_eV": 4.27, "rms_fermi_velocity_1e5_m_per_s": 5.84, "resistivity_times_mean_free_path_1e-16_ohm_m2": 17.4, "lowest_plasma_frequency_eV": 2.8, "highest_plasma_frequency_eV": 5.04, "resistivity_times_mean_free_path_along_best_axis_1e-16_ohm_m2": 13.1, "resistivity_times_mean_free_path_along_worst_axis_1e-16_ohm_m2": 35.4}, "structure": {"cell": {"a": 6.444, "b": 15.305, "c": 6.594}, "sites": [["Sr", "8j", 0.242, 0.3323, 0], ["Mg", "4a", 0, 0, 0.25], ["Ag", "8j", 0.2401, 0.6, 0], ["Zn", "4b", 0.5, 0, 0.25]], "relaxed_in": "r²SCAN", "starting_structure": "a calculated one from the Alexandria database"}, "ground_state": {"method": "r²SCAN", "program": "dft", "energy_above_hull_meV_per_atom": 48, "magnetic_order": "none"}, "notes_on_the_results": {"notes": ["The plasma frequency is 5.04 eV along c, 4.64 along a and 2.80 along b, with a root mean square of 4.27. On their own k-mesh, these sums have 0.55 states per eV and atom at the Fermi level.", "The resistivity times λ is 13.1 × 10⁻¹⁶ Ω m² along c, 14.8 along a and 35.4 along b, with a harmonic mean of 17.4."]}, "run_times": {"this_property": ["r²SCAN single point with band energies, 16 runs (12 atoms, 147 k-points): from 11 s (bands at 50 k-points) to 64 s (bands at 1,167 k-points) on 16 vCPUs (AMD EPYC), summing to 10 min.", "BoltzTraP2, band interpolation and Boltzmann transport, 5 runs (12 atoms, 7 bands): from 4 s (50 irreducible k-points) to 28 s (2,236 irreducible k-points) on 4 vCPUs (AMD EPYC), summing to 47 s.", "BoltzTraP2, band interpolation and Boltzmann transport (12 atoms, 7 bands, 5,836 irreducible k-points): 1.8 min on 32 vCPUs (AMD EPYC).", "Together these used 3.8 vCPU-hours."]}}